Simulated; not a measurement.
{"series": "HCOOH* + Cl* → HCOO* + HCl* on Mo(321)", "what_changes": "the layer that covers the face", "about": "These values are gathered from the members' own records, and the series may have further members that aren't given here. A pair of members is compared in the methods that have both. The methods disagree on it if two put it in opposite orders, each by more than any stated margin, and it's otherwise too close to tell if one is within that margin. Signs are counted likewise. A percentage is null where the mean size is within the margin. Agreement between methods doesn't show that they're right.", "quantities": [{"quantity": "the top above the reactants, in eV", "methods_and_checks": ["Plane-wave PAW DFT. rev-vdW-DF2 made the structures and vibrations, from starts that learned potentials proposed, and r²SCAN+rVV10, optB88-vdW and RPBE are single points on those structures. optB88-vdW is close kin to rev-vdW-DF2, so their agreement shows little. RPBE has no dispersion, so it binds large fragments too weakly, to the slab and to each other. A star marks what is adsorbed. Energies are electronic, with no zero-point energy unless they say so. PET-MAD ran with D3 dispersion. A covered cell keeps its whole layer, and no barrier to getting through that is counted. Against 15 barriers of small molecules on Ru, Rh, Ir and NiAl, derived from measurements (three are those of functionals that match molecular beams, one of them RPBE), the mean absolute error was 0.41 eV (46% of the mean size) in rev-vdW-DF2, 0.50 (55%) in r²SCAN+rVV10, 0.35 (39%) in optB88-vdW and 0.16 (18%) in RPBE. On average rev-vdW-DF2 put the 7 from the gas 0.56 eV (77%) too low, the 5 splittings on the surface 0.29 eV (31%) too low and the 3 recombinations 0.28 eV (22%) too high. In rev-vdW-DF2, 29 differences between them of over 0.2 eV (0.87 on average) were 58% off, and 86% had the right sign. So rev-vdW-DF2 missed our pass mark (0.2 eV and 25%, with differences under 50% off and 85% right in sign). RPBE met it. Trends between faces are barely tested. No measured case had a halogen, a precursor or a large ligand, or was on Mo or a silicide. That check is of clean faces. Among spectators only two values were checked, water's binding among O on Ru and CO's barrier to burning among O on Rh (with 0.44 of a layer, against the measured 0.5), and the mean absolute error was 0.18 eV (20% of the mean size) in rev-vdW-DF2, 0.33 (37%) in r²SCAN+rVV10, 0.18 (21%) in optB88-vdW and 0.27 (30%) in RPBE. These are too few for a pass."], "members": [{"member": "none", "rev-vdW-DF2": 1.49, "r²SCAN+rVV10": 1.68, "optB88-vdW": 1.47, "RPBE": 1.64}, {"member": "Cl*, 8 in the cell, or 7.2 a nm²", "note": "Its own record lists doubts. ", "rev-vdW-DF2": 1.77, "r²SCAN+rVV10": 2.03, "optB88-vdW": 1.74, "RPBE": 1.59}], "agreement": {"margin": 0.05, "all methods but RPBE": {"on_each_member's_sign": {"agree": 2, "disagree": 0}, "on_each_pair's_order": {"agree": 1, "disagree": 0}}, "all methods": {"on_each_member's_sign": {"agree": 2, "disagree": 0}, "on_each_pair's_order": {"agree": 0, "disagree": 0, "too_close_to_tell": 1}}, "r²SCAN+rVV10 against rev-vdW-DF2": {"on_each_member's_sign": {"agree": 2, "disagree": 0}, "on_each_pair's_order": {"agree": 1, "disagree": 0}, "mean_difference": 0.225, "mean_absolute_difference_as_percent_of_the_mean_size": 13.8, "mean_absolute_difference_in_changes_between_members_as_percent_of_their_mean_size": 25.0}, "optB88-vdW against rev-vdW-DF2": {"on_each_member's_sign": {"agree": 2, "disagree": 0}, "on_each_pair's_order": {"agree": 1, "disagree": 0}, "mean_difference": -0.025, "mean_absolute_difference_as_percent_of_the_mean_size": 1.5, "mean_absolute_difference_in_changes_between_members_as_percent_of_their_mean_size": 3.6}, "RPBE against rev-vdW-DF2": {"on_each_member's_sign": {"agree": 2, "disagree": 0}, "on_each_pair's_order": {"agree": 0, "disagree": 0, "too_close_to_tell": 1}, "mean_difference": -0.015, "mean_absolute_difference_as_percent_of_the_mean_size": 10.1, "mean_absolute_difference_in_changes_between_members_as_percent_of_their_mean_size": 117.9}}}]}